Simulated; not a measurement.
{"formula": "KCuPO4", "space_group": "Pbca", "property": "Bader charges", "method": {"name": "r²SCAN+U (U = 3 eV on Cu), with Bader's analysis of the density", "program": "our DFT code", "known_error": "In our tests on over 100 crystals, our DFT code's and VASP's mean charges of an element differed by 0.01 e in the median, and by about 0.3 e at most, in perchlorates, where our DFT code's match a calculation with all the electrons."}, "notes": ["Sites are numbered by element in the order of the structure's list, and are given only where an element's atoms differ by 0.05 e or more.", "A Bader charge is not an oxidation state: in a salt it's usually smaller, and in an alloy it also counts how the atoms share the space.", "Our own script averages the atoms' charges, and gives any maximum of the density on a bond between two like atoms of a non-metal or metalloid to those atoms.", "The remaining notes are on the crystal's structure and ground state.", "In our tests on ten oxides and oxychlorides of divalent Cu, the gap in r²SCAN with a U missed measured ones by 0.4 eV on average, and was from 1.0 too narrow to 0.4 too wide.", "r²SCAN+U can choose the wrong magnetic order, or give one to a crystal that really has none."], "values": {"mean_charges_e": {"K": 0.89, "Cu": 1.25, "P": 3.85, "O": -1.5}, "charges_of_unlike_sites_e": {"O1": -1.44, "O2": -1.57, "O3": -1.5, "O4": -1.49}, "mean_basin_volumes_Å3": {"K": 20.8, "Cu": 11.2, "P": 2.9, "O": 16.1}}, "structure": {"cell": {"a": 6.798, "b": 6.713, "c": 17.94}, "sites": [["K", "8c", 0.035, 0.0115, 0.1749], ["Cu", "8c", 0.2081, 0.7274, 0.5049], ["P", "8c", 0.0318, 0.5174, 0.8958], ["O", "8c", 0.0327, 0.192, 0.5493], ["O", "8c", 0.0417, 0.5899, 0.8168], ["O", "8c", 0.1207, 0.6523, 0.0965], ["O", "8c", 0.2376, 0.044, 0.4253]], "relaxed_in": "r²SCAN+U (U = 3 eV on Cu)", "starting_structure": "a measured one from the Crystallography Open Database"}, "ground_state": {"method": "r²SCAN+U", "program": "our DFT code", "energy_above_hull_meV_per_atom": 0, "magnetic_order": "antiferromagnetic"}, "notes_on_the_results": {"notes": ["The basins leave out 3% of the cell, where the density is under 0.001 electrons per bohr³."]}, "run_times": {"this_property": ["Our DFT code, r²SCAN+U single point with Bader charges (56 atoms, 60 k-points, spin-polarised): 8.4 min on 16 vCPUs (Intel Xeon)."]}}